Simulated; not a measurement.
{"formula": "Y3Al5O12", "space_group": "Ia-3d", "property": "relaxed structure and ground state", "method": {"name": "optB86b-vdW", "program": "VASP 6.6.1", "in_general": "The crystal is relaxed with density functional theory in VASP, a plane-wave PAW code, using optB86b-vdW, a nonlocal van der Waals functional, with spin. DFT starts from a learned potential's guess (PET-MAD or PET-OMat) where that lies near the starting structure, and from the starting structure too where the guess goes far. A few collinear magnetic orders are tried wherever a moment survives, and the relaxation keeps the starting symmetry unless such an order lowers it. All this is at 0 K, for perfectly ordered crystals, without zero-point energy, spin–orbit coupling or a Hubbard U. VASP gives the energies, forces and stresses, and our own optimiser moves the atoms and the cell, with the stress corrected for the finite cutoff."}, "values": {"volume_Å3_per_atom": 10.92, "density_g_per_cm3": 4.51, "formation_energy_eV_per_atom": -3.492, "band_gap_eV": 4.58, "least_direct_gap_eV": 4.58, "magnetic_order": "none"}, "structure": {"cell": {"a": 12.045}, "sites": [["Y", "24c", 0.125, 0, 0.25], ["Al", "16a", 0, 0, 0], ["Al", "24d", 0.375, 0, 0.25], ["O", "96h", 0.0304, 0.0513, 0.649]], "relaxed_in": "optB86b-vdW", "starting_structure": "a measured one from the Crystallography Open Database", "before_relaxation": {"space_group": "Ia-3d", "cell": {"a": 12}, "sites": [["Y", "24c", 0.125, 0, 0.25], ["Al", "16a", 0, 0, 0], ["Al", "24d", 0.375, 0, 0.25], ["O", "96h", 0.0303, 0.0506, 0.6488]]}}, "measured": ["Measured at an unlisted temperature: a = 12.000 Å (Dobrzycki et al., Inorganic Chemistry, 2004; COD 4312143). The relaxed volume is 1.1% larger. In the measured cell, the relaxed fractional coordinates put every atom within 0.01 Å of its measured place."], "notes_on_the_results": {"notes": ["Relaxed Y₃Al₅O₁₂: space group Ia-3d, 80 atoms in the primitive cell, 10.92 Å³ per atom, 4.51 g/cm³", "Neighbours: Y has 8 O (4 at 2.32 and 4 at 2.44 Å). Al1 has 6 O at 1.93 Å [AlO₆ octahedron, angles 87 to 93°]. Al2 has 4 O at 1.78 Å [AlO₄ tetrahedron, angles 100 to 114°]. O has 2 Al at 1.78 and 1.93 Å (130° apart) and 2 Y at 2.32 and 2.44 Å. The shortest Y–Al distance is 3.01 Å, Al–Al 3.37 Å and Y–Y 3.69 Å.", "Formation energy: −3.492 eV per atom, from hcp Y (space group P6_3/mmc), fcc Al (space group Fm-3m) and O₂ molecules.", "Magnetism: no moments survive from a start with parallel spins.", "Band gap (optB86b-vdW): 4.58 eV, direct, at Γ."]}, "run_times": {"this_calculation": ["The learned potential PET-MAD, first guess at the structure, which DFT may not use (80 atoms): 15 s on 4 vCPUs (AMD EPYC).", "VASP, optB86b-vdW single point, 2 runs (80 atoms): 9.7 min (2×2×2 k-mesh, spin-polarised, light settings) and 15 min (3×3×3 k-mesh) on 32 vCPUs (Intel Xeon).", "The learned potential PET-OMat, finite-difference Hessian to precondition DFT's relaxation (80 atoms): 20 s on 4 vCPUs (AMD EPYC).", "VASP, optB86b-vdW relaxation (80 atoms, 2×2×2 k-mesh, 3 steps): 14 min on 32 vCPUs (AMD EPYC).", "VASP, optB86b-vdW single point with band energies (80 atoms, 3×3×3 k-mesh, bands at 10 k-points): 36 min on 32 vCPUs (AMD EPYC).", "Together these used 40 vCPU-hours."]}}